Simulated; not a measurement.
{"formula": "Cr2B3", "space_group": "Cmcm", "property": "Raman spectrum", "method": {"name": "harmonic modes at Γ, from force constants by displacements in r²SCAN", "program": "The DFT code, with our own scripts for the modes and their symmetries", "known_error": "In our tests on 8 metals, half of 23 measured Raman lines were met within 2.1%, but three were 13 to 15% off."}, "notes": ["Only a few kinds of bond are examined in naming a mode's motion, so it may also stretch others.", "The lines' areas aren't calculated.", "The magnetic order has less symmetry than the atoms, and the modes are averaged over its domains, so any splitting that it causes is left out.", "Scattering by magnons is left out.", "The k-points can move a metal's low modes far: in our tests a denser mesh raised one by half in one metal, and made a large imaginary one real in another.", "Wavevectors q are in the reciprocal axes of the conventional cell.", "The remaining notes are on the crystal's structure and ground state.", "r²SCAN puts the magnetic metals Cr, Fe and Co too low in energy beside many of their compounds, so one that has been made can seem unstable, most of all where that element is among its competing phases.", "r²SCAN can give a metal moments that are too large, or that the real one lacks, and can choose the wrong order."], "caution": "Some of these results are doubtful; see the notes after them.", "structure": {"cell": {"a": 3.012, "b": 18.014, "c": 2.935}, "sites": [["Cr", "4c", 0, 0.0731, 0.25], ["Cr", "4c", 0, 0.7964, 0.25], ["B", "4c", 0, 0.3813, 0.25], ["B", "4c", 0, 0.4762, 0.25], ["B", "4c", 0, 0.6722, 0.25]], "relaxed_in": "r²SCAN", "starting_structure": "a measured one from the Crystallography Open Database"}, "values": {"lines_allowed_by_symmetry": 15, "strongest_line_cm-1": null, "strongest_line_percent_of_area": null, "strongest_line_efficiency_1e-9_per_cm_per_sr": null, "total_efficiency_1e-9_per_cm_per_sr": null, "lines": [{"frequency_cm-1": 163, "symmetry": "B1g", "kinetic_energy_and_motion": "Cr 86%"}, {"frequency_cm-1": 196, "symmetry": "B3g", "kinetic_energy_and_motion": "Cr 87%"}, {"frequency_cm-1": 243, "symmetry": "B1g", "kinetic_energy_and_motion": "Cr 96%"}, {"frequency_cm-1": 245, "symmetry": "Ag", "kinetic_energy_and_motion": "Cr 99%"}, {"frequency_cm-1": 295, "symmetry": "B3g", "kinetic_energy_and_motion": "Cr 97%"}, {"frequency_cm-1": 320, "symmetry": "Ag", "kinetic_energy_and_motion": "Cr 99%"}, {"frequency_cm-1": 495, "symmetry": "B3g", "kinetic_energy_and_motion": "B 84%, Cr 16%"}, {"frequency_cm-1": 507, "symmetry": "B1g", "kinetic_energy_and_motion": "B 97%"}, {"frequency_cm-1": 522, "symmetry": "Ag", "kinetic_energy_and_motion": "B 99%"}, {"frequency_cm-1": 536, "symmetry": "B1g", "kinetic_energy_and_motion": "B 91%"}, {"frequency_cm-1": 570, "symmetry": "B1g", "kinetic_energy_and_motion": "B 95%"}, {"frequency_cm-1": 756, "symmetry": "Ag", "kinetic_energy_and_motion": "B 99%; stretches B–B"}, {"frequency_cm-1": 852, "symmetry": "B3g", "kinetic_energy_and_motion": "B 99%; stretches B–B"}, {"frequency_cm-1": 938, "symmetry": "Ag", "kinetic_energy_and_motion": "B 100%; stretches B–B"}, {"frequency_cm-1": 956, "symmetry": "B3g", "kinetic_energy_and_motion": "B 100%; stretches B–B"}], "optical_modes_by_where_symmetry_allows_them": {"Raman": "5Ag + 5B1g + 5B3g", "infrared": "4B1u + 4B2u + 4B3u"}}, "ground_state": {"method": "r²SCAN", "program": "dft", "energy_above_hull_meV_per_atom": 12, "magnetic_order": "antiferromagnetic"}, "notes_on_the_results": {"notes": ["In r²SCAN the crystal has no gap, so any laser would be in resonance.", "Its harmonic spectrum, by frozen waves, has a mode of 472i cm⁻¹ at q = (1/4, 3/4, 1/4). Harmonic force constants are symmetric, but those from this crystal's frozen waves depart from that by up to 2.2 eV/Å², where under 0.01 is usual. So the waves' forces are unsound, perhaps because the electrons didn't keep one state as the atoms moved, and they don't show whether the crystal would distort. The same may have spoilt the numbers here. r²SCAN can invent an imaginary mode in a magnetic metal: in our test it gave a stable ferromagnet (hcp Co) a large one, in two programs.", "The remaining notes are on the crystal's structure and ground state.", "In its magnetic order, a distortion strains the crystal by up to 0.2% and shifts atoms by up to 0.01 Å, which is averaged out in the structure that is given."]}, "run_times": {"this_property": ["r²SCAN finite-difference Γ-point phonons with their ground state (20 atoms, 640 k-points, spin-polarised): 74 min on 16 vCPUs (AMD EPYC)."]}}